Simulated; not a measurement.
{"series": "O K edges: oxygen vacancies in amorphous In–Ga–Zn oxides with Ga:Zn = 2:1", "what_changes": "In's share of the cations, and the rate of cooling where the members' names differ in it", "about": "These values are gathered from the members' own records, and the series may have further members that aren't given here. A pair of members is compared in the methods that have both. The methods disagree on it if two put it in opposite orders, each by more than any stated margin, and it's otherwise too close to tell if one is within that margin. Signs are counted likewise. A percentage is null where the mean size is within the margin. Agreement between methods doesn't show that they're right.", "quantities": [{"quantity": "the mean over a film of the change from the perfect film in the edge of the most changed O within 4 Å at charge +2, in eV", "methods_and_checks": ["Plane-wave PAW DFT in VASP 6.6.1, with the potentials In_d, Ga_d_GW, Zn, O and H, at 450 eV, in a periodic amorphous cell of about 72 metal atoms, made self-consistent at the one k-point (¼, ¼, ¼). Each run begins with a rough one in PBEsol, which in a charged cell gives a BRMIX warning, as it starts from neutral atoms. Every run is a single point at a structure that r²SCAN relaxed in our DFT code, in a cell that a learned potential had quenched. A defect's structure is a minimum from a search about one site. It needn't be the lowest there, nor its charge the stable one. The cell has one defect for about 100 O, and a uniform background cancels any charge. Its O are matched to the perfect film's by the least movement, which also names any vacant site, and a distance from the defect is from the nearest of that site and its H. The O K edge is the absorption of X-rays by one O's 1s electron, in the dipole approximation, as the mean of three polarisations. The cell is made self-consistent, without spin, with a whole 1s electron or half of one taken from that O and from the cell, in the meta-GGA r²SCAN or LAK. With that density held, the empty levels are found at four special k-points. A line's energy is its level, plus the cost in total energy of the whole hole in the same functional, plus one constant for each method, which puts crystalline ZnO's highest peak at 537.6 eV, the median of seven published spectra, which span 1.1 eV. Lines are Gaussians, 1 eV wide at half height, and there are no vibrations or excitations of a second electron. Everything is for 528 to 548 eV. The edge is where the cross-section first reaches 0.25 Mb, the mean energy is weighted by it, and a peak is a maximum that stands out by 3% of the highest. An initial-state shift is the depth of r²SCAN's 1s level with no hole, less the mean in the perfect cell. For that, the levels of the half of the atoms that lie furthest from the defect are aligned with the perfect cell's. The O is the hydroxyl's, or at a vacancy the one within 4 Å whose level the vacancy changes most, up or down. It's compared with the O at the same site of the perfect film. A film's spectrum would be the mean over all its O. In, Ga and Zn count as bonded to O within 2.65, 2.35 and 2.5 Å, and to H within 2.45, 2.2 and 2.25, and H to O within 1.3. At three sites in r²SCAN with a whole hole, a 3×3×3 mesh in place of the four k-points changed the cross-section by 1% on average, and moved the edge and peaks by at most 0.1 eV, though a faint peak can come or go. No larger cell was tried, and no second code has repeated a spectrum. Six measured peaks of crystalline β-Ga₂O₃, In₂O₃ and Mg(OH)₂ were compared with our nearest ones. On the scale that we had fixed beforehand, from the highest peaks of ZnO and MgO, r²SCAN's with a whole hole were 1.0 eV off on average, or 30% of the peaks' spacing, which misses our bar of 15%. That matched different peaks of MgO, so after seeing the spectra we set the scale here on ZnO alone. On it the miss is 0.5 eV (15%) with a whole hole in either functional, which is no fresh test. Half a hole does as well on the oxides, but gives no separate first peak in the hydroxide. The heights weren't checked, and we found no measured spectrum of a film like these or of a defect. Sites with no such form, which can be most of them, give no value. Two sites that lead to one form count once, and a quantity is over those that have it in all its methods. The methods share their atoms, so they can agree on a difference that is only the sample's scatter."], "members": [{"member": "In:Ga:Zn = 0:2:1, cooled at 10 K/ps", "note": "Over 34 values, with a standard error of about 0.08. In 15, the form leaves a lasting rearrangement of the film. In 3, the form lies over another that a wider search found at its site.", "r²SCAN, whole hole": 0.01, "r²SCAN, half a hole": 0.01, "LAK, whole hole": -0.02}, {"member": "In:Ga:Zn = 1:2:1, cooled at 10 K/ps", "note": "Over 34 values, with a standard error of about 0.08. In 12, the form leaves a lasting rearrangement of the film. In 4, the form lies over another that a wider search found at its site. In 2, the form relaxes to another structure in HSE06.", "r²SCAN, whole hole": -0.22, "r²SCAN, half a hole": -0.25, "LAK, whole hole": -0.28}, {"member": "In:Ga:Zn = 3:2:1, cooled at 10 K/ps", "note": "Over 36 values, with a standard error of about 0.09. In 7, the form lies over another that a wider search found at its site. In 11, the form leaves a lasting rearrangement of the film. In 1, the form relaxes to another structure in HSE06.", "r²SCAN, whole hole": -0.2, "r²SCAN, half a hole": -0.24, "LAK, whole hole": -0.25}], "agreement": {"margin": 0.12, "all methods": {"on_each_member's_sign": {"agree": 2, "disagree": 0, "too_close_to_tell": 1}, "on_each_pair's_order": {"agree": 2, "disagree": 0, "too_close_to_tell": 1}}, "r²SCAN, half a hole against r²SCAN, whole hole": {"on_each_member's_sign": {"agree": 2, "disagree": 0, "too_close_to_tell": 1}, "on_each_pair's_order": {"agree": 2, "disagree": 0, "too_close_to_tell": 1}, "mean_difference": -0.0233, "mean_absolute_difference_as_percent_of_the_mean_size": 16.3, "mean_absolute_difference_in_changes_between_members_as_percent_of_their_mean_size": 17.4}, "LAK, whole hole against r²SCAN, whole hole": {"on_each_member's_sign": {"agree": 2, "disagree": 0, "too_close_to_tell": 1}, "on_each_pair's_order": {"agree": 2, "disagree": 0, "too_close_to_tell": 1}, "mean_difference": -0.0467, "mean_absolute_difference_as_percent_of_the_mean_size": 32.6, "mean_absolute_difference_in_changes_between_members_as_percent_of_their_mean_size": 13.0}}}, {"quantity": "the mean over a film of the change from the perfect film in the edge of the most changed O within 4 Å at charge 0, in eV", "methods_and_checks": ["Plane-wave PAW DFT in VASP 6.6.1, with the potentials In_d, Ga_d_GW, Zn, O and H, at 450 eV, in a periodic amorphous cell of about 72 metal atoms, made self-consistent at the one k-point (¼, ¼, ¼). Each run begins with a rough one in PBEsol, which in a charged cell gives a BRMIX warning, as it starts from neutral atoms. Every run is a single point at a structure that r²SCAN relaxed in our DFT code, in a cell that a learned potential had quenched. A defect's structure is a minimum from a search about one site. It needn't be the lowest there, nor its charge the stable one. The cell has one defect for about 100 O, and a uniform background cancels any charge. Its O are matched to the perfect film's by the least movement, which also names any vacant site, and a distance from the defect is from the nearest of that site and its H. The O K edge is the absorption of X-rays by one O's 1s electron, in the dipole approximation, as the mean of three polarisations. The cell is made self-consistent, without spin, with a whole 1s electron or half of one taken from that O and from the cell, in the meta-GGA r²SCAN or LAK. With that density held, the empty levels are found at four special k-points. A line's energy is its level, plus the cost in total energy of the whole hole in the same functional, plus one constant for each method, which puts crystalline ZnO's highest peak at 537.6 eV, the median of seven published spectra, which span 1.1 eV. Lines are Gaussians, 1 eV wide at half height, and there are no vibrations or excitations of a second electron. Everything is for 528 to 548 eV. The edge is where the cross-section first reaches 0.25 Mb, the mean energy is weighted by it, and a peak is a maximum that stands out by 3% of the highest. An initial-state shift is the depth of r²SCAN's 1s level with no hole, less the mean in the perfect cell. For that, the levels of the half of the atoms that lie furthest from the defect are aligned with the perfect cell's. The O is the hydroxyl's, or at a vacancy the one within 4 Å whose level the vacancy changes most, up or down. It's compared with the O at the same site of the perfect film. A film's spectrum would be the mean over all its O. In, Ga and Zn count as bonded to O within 2.65, 2.35 and 2.5 Å, and to H within 2.45, 2.2 and 2.25, and H to O within 1.3. At three sites in r²SCAN with a whole hole, a 3×3×3 mesh in place of the four k-points changed the cross-section by 1% on average, and moved the edge and peaks by at most 0.1 eV, though a faint peak can come or go. No larger cell was tried, and no second code has repeated a spectrum. Six measured peaks of crystalline β-Ga₂O₃, In₂O₃ and Mg(OH)₂ were compared with our nearest ones. On the scale that we had fixed beforehand, from the highest peaks of ZnO and MgO, r²SCAN's with a whole hole were 1.0 eV off on average, or 30% of the peaks' spacing, which misses our bar of 15%. That matched different peaks of MgO, so after seeing the spectra we set the scale here on ZnO alone. On it the miss is 0.5 eV (15%) with a whole hole in either functional, which is no fresh test. Half a hole does as well on the oxides, but gives no separate first peak in the hydroxide. The heights weren't checked, and we found no measured spectrum of a film like these or of a defect. Sites with no such form, which can be most of them, give no value. Two sites that lead to one form count once, and a quantity is over those that have it in all its methods. The methods share their atoms, so they can agree on a difference that is only the sample's scatter."], "members": [{"member": "In:Ga:Zn = 0:2:1, cooled at 10 K/ps", "note": "Over 32 values, with a standard error of about 0.07. In 8, the form leaves a lasting rearrangement of the film.", "r²SCAN, whole hole": -0.33, "r²SCAN, half a hole": -0.43, "LAK, whole hole": -0.33}, {"member": "In:Ga:Zn = 1:2:1, cooled at 10 K/ps", "note": "Over 32 values, with a standard error of about 0.06. In 7, the form leaves a lasting rearrangement of the film.", "r²SCAN, whole hole": -0.27, "r²SCAN, half a hole": -0.31, "LAK, whole hole": -0.27}, {"member": "In:Ga:Zn = 3:2:1, cooled at 10 K/ps", "note": "Over 32 values, with a standard error of about 0.05. In 3, the form relaxes to another structure in HSE06. In 5, the form is shallow in r²SCAN, and may ionise in a larger cell. In 2, the form leaves a lasting rearrangement of the film.", "r²SCAN, whole hole": -0.31, "r²SCAN, half a hole": -0.39, "LAK, whole hole": -0.33}], "agreement": {"margin": 0.11, "all methods": {"on_each_member's_sign": {"agree": 3, "disagree": 0}, "on_each_pair's_order": {"agree": 0, "disagree": 0, "too_close_to_tell": 3}}, "r²SCAN, half a hole against r²SCAN, whole hole": {"on_each_member's_sign": {"agree": 3, "disagree": 0}, "on_each_pair's_order": {"agree": 0, "disagree": 0, "too_close_to_tell": 3}, "mean_difference": -0.0733, "mean_absolute_difference_as_percent_of_the_mean_size": 24.2, "mean_absolute_difference_in_changes_between_members_as_percent_of_their_mean_size": null}, "LAK, whole hole against r²SCAN, whole hole": {"on_each_member's_sign": {"agree": 3, "disagree": 0}, "on_each_pair's_order": {"agree": 0, "disagree": 0, "too_close_to_tell": 3}, "mean_difference": -0.00667, "mean_absolute_difference_as_percent_of_the_mean_size": 2.2, "mean_absolute_difference_in_changes_between_members_as_percent_of_their_mean_size": null}}}, {"quantity": "the mean over a film of the change from the perfect film in the mean energy of the most changed O within 4 Å at charge +2, in eV", "methods_and_checks": ["Plane-wave PAW DFT in VASP 6.6.1, with the potentials In_d, Ga_d_GW, Zn, O and H, at 450 eV, in a periodic amorphous cell of about 72 metal atoms, made self-consistent at the one k-point (¼, ¼, ¼). Each run begins with a rough one in PBEsol, which in a charged cell gives a BRMIX warning, as it starts from neutral atoms. Every run is a single point at a structure that r²SCAN relaxed in our DFT code, in a cell that a learned potential had quenched. A defect's structure is a minimum from a search about one site. It needn't be the lowest there, nor its charge the stable one. The cell has one defect for about 100 O, and a uniform background cancels any charge. Its O are matched to the perfect film's by the least movement, which also names any vacant site, and a distance from the defect is from the nearest of that site and its H. The O K edge is the absorption of X-rays by one O's 1s electron, in the dipole approximation, as the mean of three polarisations. The cell is made self-consistent, without spin, with a whole 1s electron or half of one taken from that O and from the cell, in the meta-GGA r²SCAN or LAK. With that density held, the empty levels are found at four special k-points. A line's energy is its level, plus the cost in total energy of the whole hole in the same functional, plus one constant for each method, which puts crystalline ZnO's highest peak at 537.6 eV, the median of seven published spectra, which span 1.1 eV. Lines are Gaussians, 1 eV wide at half height, and there are no vibrations or excitations of a second electron. Everything is for 528 to 548 eV. The edge is where the cross-section first reaches 0.25 Mb, the mean energy is weighted by it, and a peak is a maximum that stands out by 3% of the highest. An initial-state shift is the depth of r²SCAN's 1s level with no hole, less the mean in the perfect cell. For that, the levels of the half of the atoms that lie furthest from the defect are aligned with the perfect cell's. The O is the hydroxyl's, or at a vacancy the one within 4 Å whose level the vacancy changes most, up or down. It's compared with the O at the same site of the perfect film. A film's spectrum would be the mean over all its O. In, Ga and Zn count as bonded to O within 2.65, 2.35 and 2.5 Å, and to H within 2.45, 2.2 and 2.25, and H to O within 1.3. At three sites in r²SCAN with a whole hole, a 3×3×3 mesh in place of the four k-points changed the cross-section by 1% on average, and moved the edge and peaks by at most 0.1 eV, though a faint peak can come or go. No larger cell was tried, and no second code has repeated a spectrum. Six measured peaks of crystalline β-Ga₂O₃, In₂O₃ and Mg(OH)₂ were compared with our nearest ones. On the scale that we had fixed beforehand, from the highest peaks of ZnO and MgO, r²SCAN's with a whole hole were 1.0 eV off on average, or 30% of the peaks' spacing, which misses our bar of 15%. That matched different peaks of MgO, so after seeing the spectra we set the scale here on ZnO alone. On it the miss is 0.5 eV (15%) with a whole hole in either functional, which is no fresh test. Half a hole does as well on the oxides, but gives no separate first peak in the hydroxide. The heights weren't checked, and we found no measured spectrum of a film like these or of a defect. Sites with no such form, which can be most of them, give no value. Two sites that lead to one form count once, and a quantity is over those that have it in all its methods. The methods share their atoms, so they can agree on a difference that is only the sample's scatter."], "members": [{"member": "In:Ga:Zn = 0:2:1, cooled at 10 K/ps", "note": "Over 34 values, with a standard error of about 0.05. In 15, the form leaves a lasting rearrangement of the film. In 3, the form lies over another that a wider search found at its site.", "r²SCAN, whole hole": -0.15, "r²SCAN, half a hole": -0.16, "LAK, whole hole": -0.16}, {"member": "In:Ga:Zn = 1:2:1, cooled at 10 K/ps", "note": "Over 34 values, with a standard error of about 0.05. In 12, the form leaves a lasting rearrangement of the film. In 4, the form lies over another that a wider search found at its site. In 2, the form relaxes to another structure in HSE06.", "r²SCAN, whole hole": -0.13, "r²SCAN, half a hole": -0.17, "LAK, whole hole": -0.14}, {"member": "In:Ga:Zn = 3:2:1, cooled at 10 K/ps", "note": "Over 36 values, with a standard error of about 0.04. In 7, the form lies over another that a wider search found at its site. In 11, the form leaves a lasting rearrangement of the film. In 1, the form relaxes to another structure in HSE06.", "r²SCAN, whole hole": -0.07, "r²SCAN, half a hole": -0.14, "LAK, whole hole": -0.09}], "agreement": {"margin": 0.08, "all methods": {"on_each_member's_sign": {"agree": 2, "disagree": 0, "too_close_to_tell": 1}, "on_each_pair's_order": {"agree": 0, "disagree": 0, "too_close_to_tell": 3}}, "r²SCAN, half a hole against r²SCAN, whole hole": {"on_each_member's_sign": {"agree": 2, "disagree": 0, "too_close_to_tell": 1}, "on_each_pair's_order": {"agree": 0, "disagree": 0, "too_close_to_tell": 3}, "mean_difference": -0.04, "mean_absolute_difference_as_percent_of_the_mean_size": 34.3, "mean_absolute_difference_in_changes_between_members_as_percent_of_their_mean_size": null}, "LAK, whole hole against r²SCAN, whole hole": {"on_each_member's_sign": {"agree": 2, "disagree": 0, "too_close_to_tell": 1}, "on_each_pair's_order": {"agree": 0, "disagree": 0, "too_close_to_tell": 3}, "mean_difference": -0.0133, "mean_absolute_difference_as_percent_of_the_mean_size": 11.4, "mean_absolute_difference_in_changes_between_members_as_percent_of_their_mean_size": null}}}, {"quantity": "the mean over a film of the change from the perfect film in the mean energy of the most changed O within 4 Å at charge 0, in eV", "methods_and_checks": ["Plane-wave PAW DFT in VASP 6.6.1, with the potentials In_d, Ga_d_GW, Zn, O and H, at 450 eV, in a periodic amorphous cell of about 72 metal atoms, made self-consistent at the one k-point (¼, ¼, ¼). Each run begins with a rough one in PBEsol, which in a charged cell gives a BRMIX warning, as it starts from neutral atoms. Every run is a single point at a structure that r²SCAN relaxed in our DFT code, in a cell that a learned potential had quenched. A defect's structure is a minimum from a search about one site. It needn't be the lowest there, nor its charge the stable one. The cell has one defect for about 100 O, and a uniform background cancels any charge. Its O are matched to the perfect film's by the least movement, which also names any vacant site, and a distance from the defect is from the nearest of that site and its H. The O K edge is the absorption of X-rays by one O's 1s electron, in the dipole approximation, as the mean of three polarisations. The cell is made self-consistent, without spin, with a whole 1s electron or half of one taken from that O and from the cell, in the meta-GGA r²SCAN or LAK. With that density held, the empty levels are found at four special k-points. A line's energy is its level, plus the cost in total energy of the whole hole in the same functional, plus one constant for each method, which puts crystalline ZnO's highest peak at 537.6 eV, the median of seven published spectra, which span 1.1 eV. Lines are Gaussians, 1 eV wide at half height, and there are no vibrations or excitations of a second electron. Everything is for 528 to 548 eV. The edge is where the cross-section first reaches 0.25 Mb, the mean energy is weighted by it, and a peak is a maximum that stands out by 3% of the highest. An initial-state shift is the depth of r²SCAN's 1s level with no hole, less the mean in the perfect cell. For that, the levels of the half of the atoms that lie furthest from the defect are aligned with the perfect cell's. The O is the hydroxyl's, or at a vacancy the one within 4 Å whose level the vacancy changes most, up or down. It's compared with the O at the same site of the perfect film. A film's spectrum would be the mean over all its O. In, Ga and Zn count as bonded to O within 2.65, 2.35 and 2.5 Å, and to H within 2.45, 2.2 and 2.25, and H to O within 1.3. At three sites in r²SCAN with a whole hole, a 3×3×3 mesh in place of the four k-points changed the cross-section by 1% on average, and moved the edge and peaks by at most 0.1 eV, though a faint peak can come or go. No larger cell was tried, and no second code has repeated a spectrum. Six measured peaks of crystalline β-Ga₂O₃, In₂O₃ and Mg(OH)₂ were compared with our nearest ones. On the scale that we had fixed beforehand, from the highest peaks of ZnO and MgO, r²SCAN's with a whole hole were 1.0 eV off on average, or 30% of the peaks' spacing, which misses our bar of 15%. That matched different peaks of MgO, so after seeing the spectra we set the scale here on ZnO alone. On it the miss is 0.5 eV (15%) with a whole hole in either functional, which is no fresh test. Half a hole does as well on the oxides, but gives no separate first peak in the hydroxide. The heights weren't checked, and we found no measured spectrum of a film like these or of a defect. Sites with no such form, which can be most of them, give no value. Two sites that lead to one form count once, and a quantity is over those that have it in all its methods. The methods share their atoms, so they can agree on a difference that is only the sample's scatter."], "members": [{"member": "In:Ga:Zn = 0:2:1, cooled at 10 K/ps", "note": "Over 32 values, with a standard error of about 0.03. In 8, the form leaves a lasting rearrangement of the film.", "r²SCAN, whole hole": 0.03, "r²SCAN, half a hole": -0.05, "LAK, whole hole": 0.03}, {"member": "In:Ga:Zn = 1:2:1, cooled at 10 K/ps", "note": "Over 32 values, with a standard error of about 0.04. In 7, the form leaves a lasting rearrangement of the film.", "r²SCAN, whole hole": 0.0, "r²SCAN, half a hole": -0.07, "LAK, whole hole": 0.0}, {"member": "In:Ga:Zn = 3:2:1, cooled at 10 K/ps", "note": "Over 32 values, with a standard error of about 0.04. In 3, the form relaxes to another structure in HSE06. In 5, the form is shallow in r²SCAN, and may ionise in a larger cell. In 2, the form leaves a lasting rearrangement of the film.", "r²SCAN, whole hole": 0.0, "r²SCAN, half a hole": -0.09, "LAK, whole hole": 0.0}], "agreement": {"margin": 0.06, "all methods": {"on_each_member's_sign": {"agree": 0, "disagree": 0, "too_close_to_tell": 3}, "on_each_pair's_order": {"agree": 0, "disagree": 0, "too_close_to_tell": 3}}, "r²SCAN, half a hole against r²SCAN, whole hole": {"on_each_member's_sign": {"agree": 0, "disagree": 0, "too_close_to_tell": 3}, "on_each_pair's_order": {"agree": 0, "disagree": 0, "too_close_to_tell": 3}, "mean_difference": -0.08, "mean_absolute_difference_as_percent_of_the_mean_size": null, "mean_absolute_difference_in_changes_between_members_as_percent_of_their_mean_size": null}, "LAK, whole hole against r²SCAN, whole hole": {"on_each_member's_sign": {"agree": 0, "disagree": 0, "too_close_to_tell": 3}, "on_each_pair's_order": {"agree": 0, "disagree": 0, "too_close_to_tell": 3}, "mean_difference": 0.0, "mean_absolute_difference_as_percent_of_the_mean_size": null, "mean_absolute_difference_in_changes_between_members_as_percent_of_their_mean_size": null}}}, {"quantity": "the mean over a film of the edge of the most changed O within 4 Å at charge +2, in eV", "methods_and_checks": ["Plane-wave PAW DFT in VASP 6.6.1, with the potentials In_d, Ga_d_GW, Zn, O and H, at 450 eV, in a periodic amorphous cell of about 72 metal atoms, made self-consistent at the one k-point (¼, ¼, ¼). Each run begins with a rough one in PBEsol, which in a charged cell gives a BRMIX warning, as it starts from neutral atoms. Every run is a single point at a structure that r²SCAN relaxed in our DFT code, in a cell that a learned potential had quenched. A defect's structure is a minimum from a search about one site. It needn't be the lowest there, nor its charge the stable one. The cell has one defect for about 100 O, and a uniform background cancels any charge. Its O are matched to the perfect film's by the least movement, which also names any vacant site, and a distance from the defect is from the nearest of that site and its H. The O K edge is the absorption of X-rays by one O's 1s electron, in the dipole approximation, as the mean of three polarisations. The cell is made self-consistent, without spin, with a whole 1s electron or half of one taken from that O and from the cell, in the meta-GGA r²SCAN or LAK. With that density held, the empty levels are found at four special k-points. A line's energy is its level, plus the cost in total energy of the whole hole in the same functional, plus one constant for each method, which puts crystalline ZnO's highest peak at 537.6 eV, the median of seven published spectra, which span 1.1 eV. Lines are Gaussians, 1 eV wide at half height, and there are no vibrations or excitations of a second electron. Everything is for 528 to 548 eV. The edge is where the cross-section first reaches 0.25 Mb, the mean energy is weighted by it, and a peak is a maximum that stands out by 3% of the highest. An initial-state shift is the depth of r²SCAN's 1s level with no hole, less the mean in the perfect cell. For that, the levels of the half of the atoms that lie furthest from the defect are aligned with the perfect cell's. The O is the hydroxyl's, or at a vacancy the one within 4 Å whose level the vacancy changes most, up or down. It's compared with the O at the same site of the perfect film. A film's spectrum would be the mean over all its O. In, Ga and Zn count as bonded to O within 2.65, 2.35 and 2.5 Å, and to H within 2.45, 2.2 and 2.25, and H to O within 1.3. At three sites in r²SCAN with a whole hole, a 3×3×3 mesh in place of the four k-points changed the cross-section by 1% on average, and moved the edge and peaks by at most 0.1 eV, though a faint peak can come or go. No larger cell was tried, and no second code has repeated a spectrum. Six measured peaks of crystalline β-Ga₂O₃, In₂O₃ and Mg(OH)₂ were compared with our nearest ones. On the scale that we had fixed beforehand, from the highest peaks of ZnO and MgO, r²SCAN's with a whole hole were 1.0 eV off on average, or 30% of the peaks' spacing, which misses our bar of 15%. That matched different peaks of MgO, so after seeing the spectra we set the scale here on ZnO alone. On it the miss is 0.5 eV (15%) with a whole hole in either functional, which is no fresh test. Half a hole does as well on the oxides, but gives no separate first peak in the hydroxide. The heights weren't checked, and we found no measured spectrum of a film like these or of a defect. Sites with no such form, which can be most of them, give no value. Two sites that lead to one form count once, and a quantity is over those that have it in all its methods. The methods share their atoms, so they can agree on a difference that is only the sample's scatter."], "members": [{"member": "In:Ga:Zn = 0:2:1, cooled at 10 K/ps", "note": "Over 34 values, with a standard error of about 0.06. In 15, the form leaves a lasting rearrangement of the film. In 3, the form lies over another that a wider search found at its site.", "r²SCAN, whole hole": 532.58, "r²SCAN, half a hole": 532.63, "LAK, whole hole": 532.47}, {"member": "In:Ga:Zn = 1:2:1, cooled at 10 K/ps", "note": "Over 34 values, with a standard error of about 0.09. In 12, the form leaves a lasting rearrangement of the film. In 4, the form lies over another that a wider search found at its site. In 2, the form relaxes to another structure in HSE06.", "r²SCAN, whole hole": 532.09, "r²SCAN, half a hole": 532.05, "LAK, whole hole": 531.97}, {"member": "In:Ga:Zn = 3:2:1, cooled at 10 K/ps", "note": "Over 36 values, with a standard error of about 0.10. In 7, the form lies over another that a wider search found at its site. In 11, the form leaves a lasting rearrangement of the film. In 1, the form relaxes to another structure in HSE06.", "r²SCAN, whole hole": 531.82, "r²SCAN, half a hole": 531.72, "LAK, whole hole": 531.72}], "agreement": {"margin": 0.15, "all methods": {"on_each_member's_sign": {"agree": 3, "disagree": 0}, "on_each_pair's_order": {"agree": 3, "disagree": 0}}, "r²SCAN, half a hole against r²SCAN, whole hole": {"on_each_member's_sign": {"agree": 3, "disagree": 0}, "on_each_pair's_order": {"agree": 3, "disagree": 0}, "mean_difference": -0.03, "mean_absolute_difference_as_percent_of_the_mean_size": 0.0, "mean_absolute_difference_in_changes_between_members_as_percent_of_their_mean_size": 19.7}, "LAK, whole hole against r²SCAN, whole hole": {"on_each_member's_sign": {"agree": 3, "disagree": 0}, "on_each_pair's_order": {"agree": 3, "disagree": 0}, "mean_difference": -0.11, "mean_absolute_difference_as_percent_of_the_mean_size": 0.0, "mean_absolute_difference_in_changes_between_members_as_percent_of_their_mean_size": 2.6}}}, {"quantity": "the mean over a film of the edge of the most changed O within 4 Å at charge 0, in eV", "methods_and_checks": ["Plane-wave PAW DFT in VASP 6.6.1, with the potentials In_d, Ga_d_GW, Zn, O and H, at 450 eV, in a periodic amorphous cell of about 72 metal atoms, made self-consistent at the one k-point (¼, ¼, ¼). Each run begins with a rough one in PBEsol, which in a charged cell gives a BRMIX warning, as it starts from neutral atoms. Every run is a single point at a structure that r²SCAN relaxed in our DFT code, in a cell that a learned potential had quenched. A defect's structure is a minimum from a search about one site. It needn't be the lowest there, nor its charge the stable one. The cell has one defect for about 100 O, and a uniform background cancels any charge. Its O are matched to the perfect film's by the least movement, which also names any vacant site, and a distance from the defect is from the nearest of that site and its H. The O K edge is the absorption of X-rays by one O's 1s electron, in the dipole approximation, as the mean of three polarisations. The cell is made self-consistent, without spin, with a whole 1s electron or half of one taken from that O and from the cell, in the meta-GGA r²SCAN or LAK. With that density held, the empty levels are found at four special k-points. A line's energy is its level, plus the cost in total energy of the whole hole in the same functional, plus one constant for each method, which puts crystalline ZnO's highest peak at 537.6 eV, the median of seven published spectra, which span 1.1 eV. Lines are Gaussians, 1 eV wide at half height, and there are no vibrations or excitations of a second electron. Everything is for 528 to 548 eV. The edge is where the cross-section first reaches 0.25 Mb, the mean energy is weighted by it, and a peak is a maximum that stands out by 3% of the highest. An initial-state shift is the depth of r²SCAN's 1s level with no hole, less the mean in the perfect cell. For that, the levels of the half of the atoms that lie furthest from the defect are aligned with the perfect cell's. The O is the hydroxyl's, or at a vacancy the one within 4 Å whose level the vacancy changes most, up or down. It's compared with the O at the same site of the perfect film. A film's spectrum would be the mean over all its O. In, Ga and Zn count as bonded to O within 2.65, 2.35 and 2.5 Å, and to H within 2.45, 2.2 and 2.25, and H to O within 1.3. At three sites in r²SCAN with a whole hole, a 3×3×3 mesh in place of the four k-points changed the cross-section by 1% on average, and moved the edge and peaks by at most 0.1 eV, though a faint peak can come or go. No larger cell was tried, and no second code has repeated a spectrum. Six measured peaks of crystalline β-Ga₂O₃, In₂O₃ and Mg(OH)₂ were compared with our nearest ones. On the scale that we had fixed beforehand, from the highest peaks of ZnO and MgO, r²SCAN's with a whole hole were 1.0 eV off on average, or 30% of the peaks' spacing, which misses our bar of 15%. That matched different peaks of MgO, so after seeing the spectra we set the scale here on ZnO alone. On it the miss is 0.5 eV (15%) with a whole hole in either functional, which is no fresh test. Half a hole does as well on the oxides, but gives no separate first peak in the hydroxide. The heights weren't checked, and we found no measured spectrum of a film like these or of a defect. Sites with no such form, which can be most of them, give no value. Two sites that lead to one form count once, and a quantity is over those that have it in all its methods. The methods share their atoms, so they can agree on a difference that is only the sample's scatter."], "members": [{"member": "In:Ga:Zn = 0:2:1, cooled at 10 K/ps", "note": "Over 32 values, with a standard error of about 0.08. In 8, the form leaves a lasting rearrangement of the film.", "r²SCAN, whole hole": 532.34, "r²SCAN, half a hole": 532.31, "LAK, whole hole": 532.27}, {"member": "In:Ga:Zn = 1:2:1, cooled at 10 K/ps", "note": "Over 32 values, with a standard error of about 0.10. In 7, the form leaves a lasting rearrangement of the film.", "r²SCAN, whole hole": 531.97, "r²SCAN, half a hole": 531.9, "LAK, whole hole": 531.91}, {"member": "In:Ga:Zn = 3:2:1, cooled at 10 K/ps", "note": "Over 32 values, with a standard error of about 0.11. In 3, the form relaxes to another structure in HSE06. In 5, the form is shallow in r²SCAN, and may ionise in a larger cell. In 2, the form leaves a lasting rearrangement of the film.", "r²SCAN, whole hole": 531.68, "r²SCAN, half a hole": 531.54, "LAK, whole hole": 531.63}], "agreement": {"margin": 0.16, "all methods": {"on_each_member's_sign": {"agree": 3, "disagree": 0}, "on_each_pair's_order": {"agree": 3, "disagree": 0}}, "r²SCAN, half a hole against r²SCAN, whole hole": {"on_each_member's_sign": {"agree": 3, "disagree": 0}, "on_each_pair's_order": {"agree": 3, "disagree": 0}, "mean_difference": -0.08, "mean_absolute_difference_as_percent_of_the_mean_size": 0.0, "mean_absolute_difference_in_changes_between_members_as_percent_of_their_mean_size": 16.7}, "LAK, whole hole against r²SCAN, whole hole": {"on_each_member's_sign": {"agree": 3, "disagree": 0}, "on_each_pair's_order": {"agree": 3, "disagree": 0}, "mean_difference": -0.06, "mean_absolute_difference_as_percent_of_the_mean_size": 0.0, "mean_absolute_difference_in_changes_between_members_as_percent_of_their_mean_size": 3.0}}}, {"quantity": "the mean over a film of the mean energy of the most changed O within 4 Å at charge +2, in eV", "methods_and_checks": ["Plane-wave PAW DFT in VASP 6.6.1, with the potentials In_d, Ga_d_GW, Zn, O and H, at 450 eV, in a periodic amorphous cell of about 72 metal atoms, made self-consistent at the one k-point (¼, ¼, ¼). Each run begins with a rough one in PBEsol, which in a charged cell gives a BRMIX warning, as it starts from neutral atoms. Every run is a single point at a structure that r²SCAN relaxed in our DFT code, in a cell that a learned potential had quenched. A defect's structure is a minimum from a search about one site. It needn't be the lowest there, nor its charge the stable one. The cell has one defect for about 100 O, and a uniform background cancels any charge. Its O are matched to the perfect film's by the least movement, which also names any vacant site, and a distance from the defect is from the nearest of that site and its H. The O K edge is the absorption of X-rays by one O's 1s electron, in the dipole approximation, as the mean of three polarisations. The cell is made self-consistent, without spin, with a whole 1s electron or half of one taken from that O and from the cell, in the meta-GGA r²SCAN or LAK. With that density held, the empty levels are found at four special k-points. A line's energy is its level, plus the cost in total energy of the whole hole in the same functional, plus one constant for each method, which puts crystalline ZnO's highest peak at 537.6 eV, the median of seven published spectra, which span 1.1 eV. Lines are Gaussians, 1 eV wide at half height, and there are no vibrations or excitations of a second electron. Everything is for 528 to 548 eV. The edge is where the cross-section first reaches 0.25 Mb, the mean energy is weighted by it, and a peak is a maximum that stands out by 3% of the highest. An initial-state shift is the depth of r²SCAN's 1s level with no hole, less the mean in the perfect cell. For that, the levels of the half of the atoms that lie furthest from the defect are aligned with the perfect cell's. The O is the hydroxyl's, or at a vacancy the one within 4 Å whose level the vacancy changes most, up or down. It's compared with the O at the same site of the perfect film. A film's spectrum would be the mean over all its O. In, Ga and Zn count as bonded to O within 2.65, 2.35 and 2.5 Å, and to H within 2.45, 2.2 and 2.25, and H to O within 1.3. At three sites in r²SCAN with a whole hole, a 3×3×3 mesh in place of the four k-points changed the cross-section by 1% on average, and moved the edge and peaks by at most 0.1 eV, though a faint peak can come or go. No larger cell was tried, and no second code has repeated a spectrum. Six measured peaks of crystalline β-Ga₂O₃, In₂O₃ and Mg(OH)₂ were compared with our nearest ones. On the scale that we had fixed beforehand, from the highest peaks of ZnO and MgO, r²SCAN's with a whole hole were 1.0 eV off on average, or 30% of the peaks' spacing, which misses our bar of 15%. That matched different peaks of MgO, so after seeing the spectra we set the scale here on ZnO alone. On it the miss is 0.5 eV (15%) with a whole hole in either functional, which is no fresh test. Half a hole does as well on the oxides, but gives no separate first peak in the hydroxide. The heights weren't checked, and we found no measured spectrum of a film like these or of a defect. Sites with no such form, which can be most of them, give no value. Two sites that lead to one form count once, and a quantity is over those that have it in all its methods. The methods share their atoms, so they can agree on a difference that is only the sample's scatter."], "members": [{"member": "In:Ga:Zn = 0:2:1, cooled at 10 K/ps", "note": "Over 34 values, with a standard error of about 0.04. In 15, the form leaves a lasting rearrangement of the film. In 3, the form lies over another that a wider search found at its site.", "r²SCAN, whole hole": 538.69, "r²SCAN, half a hole": 539.1, "LAK, whole hole": 538.63}, {"member": "In:Ga:Zn = 1:2:1, cooled at 10 K/ps", "note": "Over 34 values, with a standard error of about 0.05. In 12, the form leaves a lasting rearrangement of the film. In 4, the form lies over another that a wider search found at its site. In 2, the form relaxes to another structure in HSE06.", "r²SCAN, whole hole": 538.52, "r²SCAN, half a hole": 538.82, "LAK, whole hole": 538.47}, {"member": "In:Ga:Zn = 3:2:1, cooled at 10 K/ps", "note": "Over 36 values, with a standard error of about 0.04. In 7, the form lies over another that a wider search found at its site. In 11, the form leaves a lasting rearrangement of the film. In 1, the form relaxes to another structure in HSE06.", "r²SCAN, whole hole": 538.42, "r²SCAN, half a hole": 538.64, "LAK, whole hole": 538.38}], "agreement": {"margin": 0.07, "all methods": {"on_each_member's_sign": {"agree": 3, "disagree": 0}, "on_each_pair's_order": {"agree": 3, "disagree": 0}}, "r²SCAN, half a hole against r²SCAN, whole hole": {"on_each_member's_sign": {"agree": 3, "disagree": 0}, "on_each_pair's_order": {"agree": 3, "disagree": 0}, "mean_difference": 0.31, "mean_absolute_difference_as_percent_of_the_mean_size": 0.1, "mean_absolute_difference_in_changes_between_members_as_percent_of_their_mean_size": 70.4}, "LAK, whole hole against r²SCAN, whole hole": {"on_each_member's_sign": {"agree": 3, "disagree": 0}, "on_each_pair's_order": {"agree": 3, "disagree": 0}, "mean_difference": -0.05, "mean_absolute_difference_as_percent_of_the_mean_size": 0.0, "mean_absolute_difference_in_changes_between_members_as_percent_of_their_mean_size": 7.4}}}, {"quantity": "the mean over a film of the mean energy of the most changed O within 4 Å at charge 0, in eV", "methods_and_checks": ["Plane-wave PAW DFT in VASP 6.6.1, with the potentials In_d, Ga_d_GW, Zn, O and H, at 450 eV, in a periodic amorphous cell of about 72 metal atoms, made self-consistent at the one k-point (¼, ¼, ¼). Each run begins with a rough one in PBEsol, which in a charged cell gives a BRMIX warning, as it starts from neutral atoms. Every run is a single point at a structure that r²SCAN relaxed in our DFT code, in a cell that a learned potential had quenched. A defect's structure is a minimum from a search about one site. It needn't be the lowest there, nor its charge the stable one. The cell has one defect for about 100 O, and a uniform background cancels any charge. Its O are matched to the perfect film's by the least movement, which also names any vacant site, and a distance from the defect is from the nearest of that site and its H. The O K edge is the absorption of X-rays by one O's 1s electron, in the dipole approximation, as the mean of three polarisations. The cell is made self-consistent, without spin, with a whole 1s electron or half of one taken from that O and from the cell, in the meta-GGA r²SCAN or LAK. With that density held, the empty levels are found at four special k-points. A line's energy is its level, plus the cost in total energy of the whole hole in the same functional, plus one constant for each method, which puts crystalline ZnO's highest peak at 537.6 eV, the median of seven published spectra, which span 1.1 eV. Lines are Gaussians, 1 eV wide at half height, and there are no vibrations or excitations of a second electron. Everything is for 528 to 548 eV. The edge is where the cross-section first reaches 0.25 Mb, the mean energy is weighted by it, and a peak is a maximum that stands out by 3% of the highest. An initial-state shift is the depth of r²SCAN's 1s level with no hole, less the mean in the perfect cell. For that, the levels of the half of the atoms that lie furthest from the defect are aligned with the perfect cell's. The O is the hydroxyl's, or at a vacancy the one within 4 Å whose level the vacancy changes most, up or down. It's compared with the O at the same site of the perfect film. A film's spectrum would be the mean over all its O. In, Ga and Zn count as bonded to O within 2.65, 2.35 and 2.5 Å, and to H within 2.45, 2.2 and 2.25, and H to O within 1.3. At three sites in r²SCAN with a whole hole, a 3×3×3 mesh in place of the four k-points changed the cross-section by 1% on average, and moved the edge and peaks by at most 0.1 eV, though a faint peak can come or go. No larger cell was tried, and no second code has repeated a spectrum. Six measured peaks of crystalline β-Ga₂O₃, In₂O₃ and Mg(OH)₂ were compared with our nearest ones. On the scale that we had fixed beforehand, from the highest peaks of ZnO and MgO, r²SCAN's with a whole hole were 1.0 eV off on average, or 30% of the peaks' spacing, which misses our bar of 15%. That matched different peaks of MgO, so after seeing the spectra we set the scale here on ZnO alone. On it the miss is 0.5 eV (15%) with a whole hole in either functional, which is no fresh test. Half a hole does as well on the oxides, but gives no separate first peak in the hydroxide. The heights weren't checked, and we found no measured spectrum of a film like these or of a defect. Sites with no such form, which can be most of them, give no value. Two sites that lead to one form count once, and a quantity is over those that have it in all its methods. The methods share their atoms, so they can agree on a difference that is only the sample's scatter."], "members": [{"member": "In:Ga:Zn = 0:2:1, cooled at 10 K/ps", "note": "Over 32 values, with a standard error of about 0.04. In 8, the form leaves a lasting rearrangement of the film.", "r²SCAN, whole hole": 538.75, "r²SCAN, half a hole": 539.1, "LAK, whole hole": 538.71}, {"member": "In:Ga:Zn = 1:2:1, cooled at 10 K/ps", "note": "Over 32 values, with a standard error of about 0.05. In 7, the form leaves a lasting rearrangement of the film.", "r²SCAN, whole hole": 538.62, "r²SCAN, half a hole": 538.9, "LAK, whole hole": 538.58}, {"member": "In:Ga:Zn = 3:2:1, cooled at 10 K/ps", "note": "Over 32 values, with a standard error of about 0.07. In 3, the form relaxes to another structure in HSE06. In 5, the form is shallow in r²SCAN, and may ionise in a larger cell. In 2, the form leaves a lasting rearrangement of the film.", "r²SCAN, whole hole": 538.48, "r²SCAN, half a hole": 538.65, "LAK, whole hole": 538.45}], "agreement": {"margin": 0.09, "all methods": {"on_each_member's_sign": {"agree": 3, "disagree": 0}, "on_each_pair's_order": {"agree": 3, "disagree": 0}}, "r²SCAN, half a hole against r²SCAN, whole hole": {"on_each_member's_sign": {"agree": 3, "disagree": 0}, "on_each_pair's_order": {"agree": 3, "disagree": 0}, "mean_difference": 0.267, "mean_absolute_difference_as_percent_of_the_mean_size": 0.0, "mean_absolute_difference_in_changes_between_members_as_percent_of_their_mean_size": 66.7}, "LAK, whole hole against r²SCAN, whole hole": {"on_each_member's_sign": {"agree": 3, "disagree": 0}, "on_each_pair's_order": {"agree": 3, "disagree": 0}, "mean_difference": -0.0367, "mean_absolute_difference_as_percent_of_the_mean_size": 0.0, "mean_absolute_difference_in_changes_between_members_as_percent_of_their_mean_size": 3.7}}}]}